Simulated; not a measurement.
{"step": "Ti(N(CH3)2)2(HCl)NCl* → Ti(N(CH3)2)2NCl* + HCl*", "face": "TiN(100)", "about": "Part of a network of reactions for the thermal atomic layer deposition of TiN on itself. The slab was cut from the crystal at rev-vdW-DF2's lattice (a = 4.230 Å), and is 6.4 Å thick, with its lowest 50% of atoms held and N and Ti outermost. In rev-vdW-DF2 it had the lowest surface energy of 6 endings with the film's own formula, of 6 low-index faces that aren't polar, each in its smallest cell. In rev-vdW-DF2's tests of this slab with Cl, CO and an adatom, a finer k-mesh than the energies' moved an energy of adsorption by up to 0.03 eV (1.4%), a wider cell (where the site was the same) by 0.010 eV (0.5%), and more held layers by 0.12 eV (6.2%), where the percentages are of those energies' mean size. Its low work function can bring the program's warning of density in the vacuum, but 7.5 Å more vacuum moved the energies of NH₃, NH₂ and Br by under 0.001 eV (0.1% of their binding). Vibrations are taken on a rigid slab, so by the reduced mass the stretch of a bond to one of its N, other than H's, can be a quarter or more too low.", "method": "Plane-wave PAW DFT in our DFT code. rev-vdW-DF2 made the structures and vibrations, from starts that learned potentials proposed, and r²SCAN+rVV10, optB88-vdW and RPBE are single points on those structures. optB88-vdW is close kin to rev-vdW-DF2, so their agreement shows little, and RPBE has no dispersion, so it binds large fragments too weakly. A star marks what is adsorbed. Each fragment is alone in its cell on a clean face, where a film that grows is crowded and rough. Energies are electronic, with no zero-point energy unless they say so. The slab is Ti60N60, with its lowest 60 atoms held, in a cell of 1.34 nm² by 25 Å, with a dipole correction. Its k-mesh is 2×2 shifted for structures and 2×2 shifted for energies, which are extrapolated from a Gaussian smearing of 0.2 eV. Each energy had a search for lower electronic states. rev-vdW-DF2's also tested for a magnet, and the other methods have spin only where it found one. Wavenumbers are with the slab held still, so by the reduced mass the stretch of a bond to one of its atoms is too low, by up to about half where that atom is much the lighter. Reactants and products are each at their lowest found, and apart, from runs that aren't among those timed here. Atoms count as bonded within 1.22 times the sum of their covalent radii plus 0.1 Å, and hollows of different stacking aren't told apart.", "search": "The learned potential PET-MAD began 18 scans and 40 guesses with the bonds half made, and refined the lowest, which it also tried at 24 other places. Another learned potential climbed from 32 copies of the lowest tops. A second search began from a low pose of Ti(N(CH3)2)2(HCl)NCl* that DFT had relaxed, and DFT also tried pulling that apart. DFT tried 1 of the lowest paths, and a lower one may exist. Moves between sites and conformers are taken to be faster than the step. One calculator jumped between all these structures, which is the likely cause of any warning on its trajectory's energy.", "known_errors": ["Against 15 barriers of small molecules on Ru, Rh, Ir and NiAl, derived from measurements (three are those of functionals that match molecular beams, one of them RPBE), the mean absolute error was 0.41 eV (46% of the mean size) in rev-vdW-DF2, 0.50 (55%) in r²SCAN+rVV10, 0.35 (39%) in optB88-vdW and 0.16 (18%) in RPBE. On average rev-vdW-DF2 put the 7 from the gas 0.56 eV (77%) too low, the 5 splittings on the surface 0.29 eV (31%) too low and the 3 recombinations 0.28 eV (22%) too high. In rev-vdW-DF2, 29 differences between them of over 0.2 eV (0.87 on average) were 58% off, and 86% had the right sign. So rev-vdW-DF2 missed our pass mark (0.2 eV and 25%, with differences under 50% off and 85% right in sign). RPBE met it. Trends between faces are barely tested. No measured case had a halogen, a precursor or a large ligand, or was on Mo or a silicide.", "In all 26 whole reactions that were checked against tabulated enthalpies (of metal halides, carbonyls and RuO₄), all four methods put the way from the gaseous precursor to the film too far uphill, by a mean 1.6 to 1.9 eV a molecule (47% to 57% of the mean size). Their spread doesn't show this error, and how it's shared among the steps is unknown.", "A random 162 steps were searched again on PET-MAD alone, about three times as hard and from another seed. In rev-vdW-DF2 its top was over 0.1 eV lower (about 14% of a typical barrier) in 24, and that much higher in 11. Only 10 of the lower ones were converged saddles that lead to the products, and those were at most 0.5 eV lower.", "As a test of the program alone, VASP made r²SCAN+rVV10 single points on the same structures for 1099 steps of smaller fragments without spin. Its barriers differed from our DFT code's by a mean 0.004 eV (0.6% of their mean size), and by at most 0.03."], "outcome": "The top is a saddle that was converged on DFT's forces, with a negative curvature along its mode. DFT relaxations from its two sides gave the structures before and after it. Those could stop at 0.05 eV/Å, so either may be a shelf and no true minimum.", "top_above_the_reactants_eV": {"r²SCAN+rVV10": 0.92, "optB88-vdW": 0.8, "RPBE": 0.19}, "rates": {"about": "By transition-state theory, at kT/h over the highest in free energy of the top and the two sides, with no tunnelling, diffusion or count of equivalent paths. Where two fragments meet, a constant is per site, and is to be multiplied by both coverages. The adsorbate's atoms vibrate harmonically on a rigid slab, with imaginary modes and those under 50 cm⁻¹ raised to that, which understates the entropy of what is loosely bound.", "°C": [200, 300, 400], "forward": {"rev-vdW-DF2_zero_point_change_to_the_top_eV": -0.02, "rev-vdW-DF2_prefactor_over_the_top_at_300_°C_per_s": "6.1e+13", "log10_rate_constant_per_s": {"rev-vdW-DF2": [5.4, 6.9, 8.0], "r²SCAN+rVV10": [4.2, 5.9, 7.1], "optB88-vdW": [5.5, 7.0, 8.0], "RPBE": [12.0, 12.3, 12.6], "range": [7.8, 6.4, 5.5], "range_without_RPBE": [1.3, 1.1, 0.9]}}}, "in_rev-vdW-DF2": {"apart": {"Ti(N(CH3)2)2(HCl)NCl*": "Ti to 1 N and 4 Ti; N to 1 Ti (×3); Cl to 1 Ti", "Ti(N(CH3)2)2NCl*": "Ti to 1 N and 4 Ti; N to 1 Ti (×3); Cl to 1 Ti"}, "along_the_path": {"before": {"eV_against_the_top_on_the_structures_mesh": -0.07, "parting_Ti1–Cl20_Å": 2.84, "bonded": "Ti to 1 N and 2 Ti; N to 1 Ti (×2); Cl to 1 Ti (×2)"}, "top": {"eV_against_the_top_on_the_structures_mesh": 0.0, "parting_Ti1–Cl20_Å": 3.76, "bonded": "Ti to 1 N and 2 Ti; N to 1 Ti (×2); Cl to 1 Ti"}, "after": {"eV_against_the_top_on_the_structures_mesh": -0.15, "parting_Ti1–Cl20_Å": 4.89, "bonded": "Ti to 1 N and 2 Ti; N to 1 Ti (×2); Cl to 1 Ti (×2)"}}, "at_the_top": {"bonds_to_the_slab_Å": {"Ti1–N(s)": [2.39], "Ti1–Ti(s)": [2.9, 3.09], "N6–Ti(s)": [2.25], "Cl22–Ti(s)": [2.55], "N23–Ti(s)": [1.82]}, "own_bonds_Å": {"Ti1–N6": 2.06, "C2–N6": 1.47, "N6–C7": 1.47, "Ti1–N15": 1.94, "C11–N15": 1.45, "N15–C16": 1.46, "Cl20–H21": 1.34, "Ti1–Cl22": 2.6, "Ti1–N23": 1.78}, "bader_charge_e": -1.1, "bader_charges_e": {"Ti1": 1.86, "C2": 0.3, "N6": -1.14, "C7": 0.3, "C11": 0.34, "N15": -1.09, "C16": 0.34, "Cl20": -0.42, "Cl22": -0.69, "N23": -1.2}, "work_function_eV": {"clean": 3.18, "with_it": 3.72}, "d_band_centre_of_the_bonded_atoms_when_clean_eV": 0.79, "largest_move_of_a_slab_atom_Å": 0.44, "wavenumbers_cm-1": "38i 44 65 70 71 80 105 109 129 158 162 180 194 201 206 211 228 245 253 279 289 295 310 351 363 449 500 513 549 551 652 785 910 955 1019 1034 1053 1059 1100 1103 1109 1125 1203 1223 1361 1380 1388 1406 1417 1425 1431 1435 1440 1441 1454 1455 2194 2774 2812 2855 2862 2884 2890 2912 2914 3026 3031 3039 3040", "structure_Å": "Ti1 0.00 0.00 2.46; C2 1.81 -2.34 2.70; H3 0.91 -2.87 2.37; H4 2.72 -2.88 2.35; H5 1.84 -2.38 3.81; N6 1.81 -0.95 2.22; C7 2.98 -0.28 2.81; H8 3.00 0.78 2.54; H9 3.92 -0.77 2.46; H10 2.97 -0.36 3.91; C11 0.55 0.87 5.32; H12 1.41 1.35 4.83; H13 -0.05 1.67 5.80; H14 0.94 0.23 6.13; N15 -0.25 0.10 4.38; C16 -1.32 -0.57 5.10; H17 -1.99 0.16 5.58; H18 -0.92 -1.22 5.90; H19 -1.91 -1.19 4.41; Cl20 -2.43 2.84 2.90; H21 -1.09 2.84 2.85; Cl22 0.84 2.46 2.48; N23 -1.17 -1.29 2.09; Ti(s) -1.29 -1.43 0.29; Ti(s) 1.69 -0.73 -0.02; N(s) -0.16 0.40 0.11; Ti(s) 0.94 2.26 -0.06"}}, "notes": ["HCl* has no energy, as it relaxed to Cl* + H*.", "Whatever has over nine atoms other than H is in a wider cell than the rest. Each energy is taken against its own cell's clean slab."], "run_times": ["a search for a fragment's poses with the learned potential PET-MAD (143 atoms): 1,753 s on 16 vCPUs (AMD EPYC).", "a search for a step's saddles with the learned potential PET-MAD, 2 runs (143 atoms): 2,774 to 3,233 s each on 16 vCPUs (Intel Xeon).", "rev-vdW-DF2 search for a saddle and its ends in our DFT code, with the learned potential PET-MAD choosing the steps, 3 runs (143 atoms): 1,096 to 1,661 s each on 16 vCPUs (AMD EPYC, Intel Xeon).", "rev-vdW-DF2 relaxation of a slab in our DFT code (120 atoms): 53 s on 16 vCPUs (AMD EPYC).", "rev-vdW-DF2 single point on a slab in our DFT code, with a search for lower electronic states, 3 runs (120 to 143 atoms): 85 to 949 s each on 16 vCPUs (AMD EPYC, Intel Xeon).", "r²SCAN+rVV10 single point on a slab in our DFT code, with a search for lower electronic states, 2 runs (120 to 143 atoms): 262 to 297 s each on 16 vCPUs (AMD EPYC, Intel Xeon).", "optB88-vdW single point on a slab in our DFT code, with a search for lower electronic states, 2 runs (120 to 143 atoms): 63 to 65 s each on 16 vCPUs (AMD EPYC).", "RPBE single point on a slab in our DFT code, with a search for lower electronic states, 2 runs (120 to 143 atoms): 45 to 59 s each on 16 vCPUs (Intel Xeon).", "searches for saddles and their ends with a learned potential, and not DFT (143 atoms): 27 s on one shared H100.", "rev-vdW-DF2 force constants of an adsorbate by finite differences in our DFT code, 4 runs (143 atoms): 625 to 1,531 s each on 16 vCPUs (AMD EPYC, Intel Xeon)."]}